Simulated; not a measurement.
{"title": "A matched pair for the selective deposition of Ru: Ru(EtCp)₂, with HCOOH as the inhibitor, on Ru(0001) and on Si₃N₄", "precursor": "Ru(EtCp)₂ [bis(ethylcyclopentadienyl)ruthenium]", "inhibitor": "HCOOH [formic acid]", "co-reactant": "H₂ [hydrogen]", "series": ["Selective deposition: Ru(EtCp)₂ [bis(ethylcyclopentadienyl)ruthenium], after each inhibitor, on two surfaces. The first is bare Ru(0001), and the second is amorphous Si₃N₄ with 4.3 NH₂ and 4.3 NH per nm²"], "method": "Plane-wave PAW DFT, on periodic slabs. Learned potentials quenched any glass and proposed the poses and paths, and r²SCAN+rVV10 refined the lowest, so it gives the structures, bond lengths and charges. The other functionals' energies are single points on those structures, with hybrids only where the slab has a gap. A lower pose or path may exist, and only a few sorts of first reaction were searched. On a layer those were up to three sorts at what is left of the surface, and one attack on the inhibitor.", "known_errors": "Such calculations failed our test of whether they predict a measured selectivity. A kinetic rule, which we fixed beforehand, turned their energies into a call of growth on one surface, on the other, or with no selectivity. It was right for 22 of 50 published cases (44%), where always saying “no selectivity” is right for 25. Of the 25 selective cases it got 6 and had 3 backwards, and it called 9 of the other 25 selective. Where all the functionals agreed it was right for 19 of 38. On 24 further cases it got 11, as does that same guess. This tests the slabs, the energies and that rule together, and says nothing of any one energy's accuracy. The simpler comparisons of rates that are given here weren't tested themselves, and neither they nor the methods' agreement should be read as a forecast of whether or where a film grows. Each surface is one small, ideal patch, which is taken to stay as it is. A rate is that of the most reactive site that was found, however scarce, so a face with few such sites can seem as reactive as one with many. Steps, grain boundaries, dirt, later reactions, the precursor's decomposition in the gas and the growth of nuclei are left out, so a ratio of first steps' rates isn't a film's selectivity. This method's transition states missed our check against measurements: r²SCAN+rVV10 put 18 of 19, mostly of small molecules on silicon and metals, lower against the gas than experiments do, and was off by 0.38 eV on average (76% of their mean size, or 3.7 decades in a rate at 250 °C), and rev-vdW-DF2 by 0.30 eV (59%). A second check judged r²SCAN+rVV10's mean errors by pass marks that we fixed beforehand. Its measurements are mostly of small molecules, and its desorptions mostly of weakly bound ones, near 200 K. The 55 free-energy barriers to desorption from metals were 22% off, mostly too high, which passes, but is no better than guessing one value for all (rev-vdW-DF2 was 30% off, mostly too low, and misses). Without Au and Ag r²SCAN+rVV10's error is 32%, which would miss. The 31 on bare oxides and graphite were 18% off, which passes (rev-vdW-DF2 was 29% off, and misses). The 20 prefactors of desorption were 1.5 decades off, mostly too high, which only just passes, but is no better than guessing one value for all. The 16 free-energy barriers to a first reaction on metals were 26% off, mostly too low, which misses (rev-vdW-DF2 was 26% off, mostly too low, and misses). The 14 free-energy barriers to a layer's decomposition on metals were 51% off, mostly too high, which misses, and is no better than guessing one value for all (rev-vdW-DF2 was 50% off, and misses). The worst was four times too high, in a perfect layer that left its fragments no free site, and 3 more layers gave no value. The 10 chances that a precursor reacts at a collision were 4.2 decades off, too high in 8, which misses, and is no better than guessing one value for all (rev-vdW-DF2 was 4.0 decades off, too high in 8, and misses). About half of those references are our estimates from the dose that saturates a face, whereas the calculation is for its best site. The 12 chances that H₂ or CH₄ reacts at a collision with a metal were 1.6 decades off, too high in 12, which passes (rev-vdW-DF2 was 1.0 decades off, too high in 10, and passes). The 43 full layers' densities were 27% off, which misses. On metals the outcome was right for 42 of 43 molecules that react on heating, and 18 of 27 that leave whole, which misses. Another 5 of its slowest cases hadn't ended. No rate was checked for a precursor of Mo, Ru or Hf, on a native oxide, or for any precursor on a layer. The Si₃N₄ slab isn't in its lowest form. The values here count from the slab as it was prepared, unless they say otherwise.", "definitions": "Energies are electronic ones, in eV, with no zero-point term. A binding energy, a top and a reaction energy count from the surface and the molecule apart, and are negative where they lie lower. A reaction's top is its highest saddle, or what stands in for one, and its products may lie higher still. Its barrier is that top above the whole molecule's bound state, as it's given. No barrier was searched between that state and the gas or a path's start, so the desorption barrier is taken as the binding's size. A reaction's values are those of the site where its path was followed, and its product may lie lower at another. A table of the fastest reaction's rates takes each method's own fastest at each temperature. But on a layer each reaction's way in from the gas was followed too, and gives the top where it's the harder step. A layer's loss counts from the intact layer, with any co-reactant apart. It's that of one of the better-held molecules, so a weaker one may go sooner, and the last ones later. A method that has no value for it is given r²SCAN+rVV10's in the fates. Those and the uptakes are a freshly dosed layer's, before any co-reactant. A star marks what is bound to the surface, and ·H a molecule or ligand that has taken up a hydrogen.", "rates": {"about": "Rates are by transition-state theory, from each named method's energies on r²SCAN+rVV10's structures, with a value for each temperature. The spread is the range of the methods' logarithms. rev-vdW-DF2 and optB88-vdW are close kin, so their agreement shows little. Gases are ideal, with their translation, rigid rotation, symmetry number and spin. Calculated vibrations are r²SCAN+rVV10's harmonic ones, of the whole molecule and of the surface's light atoms that it engages. A small imaginary one counts as real, and any under 50 cm⁻¹ is raised to that. Estimated vibrations come from a rule of ours, which turns a gas's rigid motions into soft vibrations and is fitted to calculated ones, so their prefactors are only typical ones. On 919 calculated states, most of them outside that fit, it misses the free energy's thermal part by 12% on average (about 13-fold in a rate at 280 °C), and by far more with bulky ligands, so it's shifted to match a like calculated state where there is one. For a bulky precursor that is bonded or reacting on an insulator's layer, that shift instead comes from fits of ours to how tightly its structure is held, made on about 4,000 calculated states. With each face left out in turn, they miss those states' thermal part by 5% on average (about threefold in a rate at 250 °C). They're less sure in the most crowded states, and at a top that is no saddle. On a conductor's layer the same fits are used, and are less sure, since they were made on insulators. They're corrected there by half of their mean miss on the clean face, for that precursor or else for others. Every site is taken to cover 0.2 nm², to match the calculated one, to ignore its neighbours and to trap each molecule that strikes it while it's empty. Desorption follows from that by detailed balance. “At once” marks a constant over kT/h, about 10¹³ s⁻¹, where this theory fails and no spread is given. A reaction's rate is how fast an unreacted site is converted for good, if that were its only reaction. A product can fall back until its by-product leaves, or until a further step uses it up, which is assumed to take a second. Only the time that a site spends unreacted is counted, so a rate can exceed that step's. A layer's group that leaves as a molecule counts as lost only once it's in the gas. An H atom that splits off an arriving molecule on a metal is assumed not to return. The rate includes the wait for a molecule, so it can't exceed the collisions, and methods that all reach that limit may still differ on the barrier. Tunnelling, other conformers and a weakly bound molecule's free gliding are left out, so the spread isn't the whole error. These are single steps on an ideal face, and not rates of growth.", "celsius": [150, 250, 350], "pressures_Pa": {"precursor": 10, "inhibitor": 100, "co-reactant": 100}}, "surfaces": {"Ru(0001)": {"is": "bare Ru(0001)", "work_function_eV": {"r²SCAN+rVV10": 5.15}}, "Si₃N₄": {"is": "amorphous Si₃N₄ with 4.3 NH₂ and 4.3 NH per nm²", "note": "This is one patch of 1.2 nm² of one glass, whose sites differ from each other and from other patches'. Its top has tetrahedra that share an edge, which may be unusually reactive.", "slab's_band_edges_from_the_vacuum_eV": {"r²SCAN+rVV10": {"highest_filled": -4.53, "lowest_empty": -0.76}, "HSE06-D3(BJ)": {"highest_filled": -5.15, "lowest_empty": -0.75}}}}, "precursor_on_the_clean_surfaces": {"Ru(0001)": {"cell": "1.01 nm², 64 atoms before the gas, 3×3 k-points and 510 eV", "doubts": ["Some of these results are doubtful; see the notes after them."], "whole_molecule": {"held_by": "3 bonds between its Ru and the face's Ru and 5 bonds between its C and the face's Ru", "shortest_distances_Å": {"its Ru to the face's Ru": 2.56, "its C to the face's Ru": 2.14}, "its_most_stretched_bond": "Ru–C, by 114%", "bader_charge_of_the_bound_molecule_e": -0.38, "binding_energy_eV": {"r²SCAN+rVV10": -3.15, "rev-vdW-DF2": -2.7, "optB88-vdW": -2.62, "spread": "0.53 eV (17%)"}, "vibrations": "calculated", "desorption": {"log10_prefactor_per_second_at_250_C": 18.1, "log10_rate_constant_per_second": {"r²SCAN+rVV10": [-20.3, -13.0, -8.0], "rev-vdW-DF2": [-15.0, -8.6, -4.3], "optB88-vdW": [-14.0, -7.9, -3.7], "spread": [6.3, 5.1, 4.3]}}}, "fastest_reaction_by_r²SCAN+rVV10_at_250_C": {"equation": "Ru(EtCp)₂ → C₁₄H₁₇Ru* + H*, by C–H scission", "doubts": ["Its top is the highest structure on the lowest way through all that DFT's search calculated, and may be no true saddle.", "Some of these results are doubtful; see the notes after them."], "sort": "scission of one of its C–H bonds", "lengths_at_its_top_Å": {"C–H, parting": 1.44}, "bader_charge_of_the_gas's_atoms_at_its_end_e": -0.59, "reaction_energy_eV": {"r²SCAN+rVV10": -3.94, "rev-vdW-DF2": -3.44, "optB88-vdW": -3.31, "spread": "0.63 eV (16%)"}, "vibrations": "calculated", "log10_prefactor_per_second_at_250_C": 13.0, "notes_on_the_results": {"doubts": ["An approximate top stands in for its transition state, so its rate is rough.", "On its path the molecule comes near its periodic image, so the values include that contact."]}}, "other_reactions": [{"equation": "Ru(EtCp)₂ → Ru(EtCp)* + EtCp*", "no_result": "DFT followed it, but its top, its product or its rate was unsound, so its values are left out. As calculated it wasn't clearly faster than those that are given, though it might be."}], "notes_on_the_results": {"doubts": ["The bound molecule comes within 2.3 Å of its periodic image, so its energy includes that contact.", "The bound molecule has a bond far longer than in the gas (Ru–C, by 114%), so it's only loosely called whole. Its binding, and the barriers that count from it, are those of a molecule that has already opened or partly come apart."]}}, "Si₃N₄": {"cell": "1.16 nm², 105 atoms before the gas, 1×1 k-points and 510 eV", "doubts": ["Some of these results are doubtful; see the notes after them."], "whole_molecule": {"held_by": "no bond or hydrogen bond, going by distances", "shortest_distances_Å": {"its H to the face's Si": 2.65}, "bader_charge_of_the_bound_molecule_e": -0.01, "binding_energy_eV": {"r²SCAN+rVV10": -0.91, "rev-vdW-DF2": -0.8, "optB88-vdW": -1.08, "HSE06-D3(BJ)": -1.05, "ωB97M-V": -1.04, "spread": "0.28 eV (31%)"}, "vibrations": "calculated", "desorption": {"log10_prefactor_per_second_at_250_C": 17.6, "log10_rate_constant_per_second": {"r²SCAN+rVV10": [8.0, 9.8, 11.0], "rev-vdW-DF2": [9.3, 10.9, 12.0], "optB88-vdW": [6.0, 8.2, 9.7], "HSE06-D3(BJ)": [6.3, 8.5, 9.9], "ωB97M-V": [6.5, 8.6, 10.0], "spread": [3.3, 2.7, 2.3]}}}, "fastest_reaction_by_r²SCAN+rVV10_at_250_C": {"equation": "N–H* + Ru(EtCp)₂ → N–Ru(EtCp)* + EtCpH", "doubts": ["Some of these results are doubtful; see the notes after them."], "sort": "exchange of its EtCp with the face's N–H", "lengths_at_its_top_Å": {"N–H, parting": 1.43, "H–C, forming": 1.29, "Ru–N, forming": 2.11}, "reaction_energy_with_the_by_product_in_the_gas_eV": {"r²SCAN+rVV10": 1.74, "rev-vdW-DF2": 1.67, "optB88-vdW": 1.47, "HSE06-D3(BJ)": 1.69, "ωB97M-V": 1.82, "spread": "0.35 eV (20%)"}, "desorption_barrier_of_the_by_product_eV": {"r²SCAN+rVV10": 0.66, "rev-vdW-DF2": 0.56, "optB88-vdW": 0.74, "HSE06-D3(BJ)": 0.54, "ωB97M-V": 0.48, "spread": "0.26 eV (39%)"}, "vibrations": "calculated", "log10_prefactor_per_second_at_250_C": 12.3, "notes_on_the_results": {"doubts": ["A stretch of its way has no located saddle, and a higher one may lie there.", "A path with a saddle 0.18 eV lower was passed over, for its poorer product or its other stages."]}}, "notes_on_the_results": {"doubts": ["The bound molecule comes within 2.7 Å of its periodic image, so its energy includes that contact."]}}}, "inhibitor_on_the_clean_surfaces": {"Ru(0001)": {"cell": "1.01 nm², 64 atoms before the gas, 3×3 k-points and 540 eV", "whole_molecule": {"held_by": "1 bond between its O and the face's Ru", "shortest_distances_Å": {"its O to the face's Ru": 2.16}, "its_most_stretched_bond": "O–H, by 4%", "bader_charge_of_the_bound_molecule_e": -0.06, "binding_energy_eV": {"r²SCAN+rVV10": -1.01, "rev-vdW-DF2": -0.82, "optB88-vdW": -0.84, "spread": "0.19 eV (19%)"}, "vibrations": "calculated", "desorption": {"log10_prefactor_per_second_at_250_C": 16.7, "log10_rate_constant_per_second": {"r²SCAN+rVV10": [5.4, 7.6, 9.0], "rev-vdW-DF2": [7.6, 9.3, 10.5], "optB88-vdW": [7.4, 9.2, 10.4], "spread": [2.2, 1.7, 1.5]}}}, "fastest_reaction_by_r²SCAN+rVV10_at_250_C": {"equation": "HCOOH → O₂CH* + H*, by O–H scission", "sort": "scission of its O–H bond", "lengths_at_its_top_Å": {"O–H, parting": 1.43}, "bader_charge_of_the_gas's_atoms_at_its_end_e": -0.89, "vibrations": "calculated and estimated", "log10_prefactor_per_second_at_250_C": 13.4}, "other_reactions": [{"equation": "HCOOH → CHO₂* + H*, by C–H scission", "doubts": ["Some of these results are doubtful; see the notes after them."], "notes_on_the_results": {"doubts": ["Another proposed path, which might be lower, came to nothing in DFT.", "Its saddle is very loose, or another motion's.", "Its reaction energy is that of a lower form of the product, to which no way was calculated."]}}]}, "Si₃N₄": {"cell": "1.16 nm², 105 atoms before the gas, 1×1 k-points and 540 eV", "whole_molecule": {"held_by": "1 hydrogen bond between its H and the face's N and 1 hydrogen bond between its O and the face's H", "shortest_distances_Å": {"its H to the face's N": 1.51, "its O to the face's H": 1.86}, "its_most_stretched_bond": "O–H, by 10%", "bader_charge_of_the_bound_molecule_e": -0.11, "binding_energy_eV": {"r²SCAN+rVV10": -1.02, "rev-vdW-DF2": -0.95, "optB88-vdW": -1.01, "HSE06-D3(BJ)": -1.04, "ωB97M-V": -0.91, "spread": "0.13 eV (13%)"}, "vibrations": "calculated", "desorption": {"log10_prefactor_per_second_at_250_C": 17.5, "log10_rate_constant_per_second": {"r²SCAN+rVV10": [6.1, 8.3, 9.7], "rev-vdW-DF2": [7.0, 9.0, 10.4], "optB88-vdW": [6.2, 8.4, 9.8], "HSE06-D3(BJ)": [5.9, 8.1, 9.6], "ωB97M-V": [7.5, 9.4, 10.7], "spread": [1.6, 1.3, 1.1]}}}, "fastest_reaction_by_r²SCAN+rVV10_at_250_C": {"equation": "NH₂* + HCOOH → O₂CH* + NH₃", "sort": "condensation of its O–H with the face's N–H group", "lengths_at_its_top_Å": {"O–H, parting": 2.72, "H–N, forming": 1.01, "Si–O, forming": 1.72}, "reaction_energy_with_the_by_product_in_the_gas_eV": {"r²SCAN+rVV10": -0.45, "rev-vdW-DF2": -0.41, "optB88-vdW": -0.47, "HSE06-D3(BJ)": -0.42, "ωB97M-V": -0.44, "spread": "0.06 eV (13%)"}, "desorption_barrier_of_the_by_product_eV": {"r²SCAN+rVV10": 0.31, "rev-vdW-DF2": 0.27, "optB88-vdW": 0.32, "HSE06-D3(BJ)": 0.28, "ωB97M-V": 0.3, "spread": "0.05 eV (16%)"}, "vibrations": "calculated", "log10_prefactor_per_second_at_250_C": 13.5}, "other_reactions": [{"equation": "HCOOH → O₂CH* + H*, by O–H scission, opening one of the face's Si–N bonds", "doubts": ["Some of these results are doubtful; see the notes after them."], "notes_on_the_results": {"doubts": ["At 250 °C its product mostly falls back.", "Its saddle is very loose, or another motion's."]}}]}}, "inhibitor_layers": {"Ru(0001)": {"form": "a layer of CHO₂ from HCOOH, held by O–Ru bonds (HCOOH → CHO₂* + ½ H₂)", "height_Å": 3.7, "bonds_to_the_face": {"O–Ru": {"for_each_molecule": 2.0, "mean_Å": 2.08}}, "share_of_the_face_hidden_from_above": 0.96, "widest_opening_from_above_Å": 1.5, "widest_opening_with_one_missing_Å": 2.2, "energy_of_adding_the_first_eV": {"r²SCAN+rVV10": -1.51, "rev-vdW-DF2": -1.3, "optB88-vdW": -1.38, "spread": "0.21 eV (14%)"}, "loss_by_heat": {"equation": "CHO₂* → H* + CO₂", "doubts": ["Some of these results are doubtful; see the notes after them."], "reaction_energy_with_the_by_product_in_the_gas_eV": {"rev-vdW-DF2": 0.89, "optB88-vdW": 0.99}, "vibrations": "calculated", "log10_rate_per_molecule_per_second": {"rev-vdW-DF2": [3.7, 5.5, 6.8], "optB88-vdW": [1.8, 3.9]}, "notes_on_the_results": {"doubts": ["A stretch of its way has no located saddle, and a higher one may lie there."]}}, "loss_by_H₂": {"equation": "CHO₂* + H₂ → HCOOH + H*", "reaction_energy_with_the_by_product_in_the_gas_eV": {"rev-vdW-DF2": 0.87, "optB88-vdW": 1.02}, "vibrations": "calculated", "log10_rate_per_molecule_per_second": {"rev-vdW-DF2": [-4.6, -3.1], "optB88-vdW": [-5.6, -3.9, -2.8]}}}, "Si₃N₄": {"form": "a layer of CHO₂ from HCOOH, held by O–Si bonds, in place of some of the face's NH₂ (HCOOH + NH₂* → CHO₂* + NH₃)", "molecules_in_the_cell": 5, "molecules_per_nm2": 4.3, "height_Å": 1.8, "bonds_to_the_face": {"O–Si": {"for_each_molecule": 1.0, "mean_Å": 1.68}}, "hydrogen_bonds": {"the face's N–H to its O": {"for_each_molecule": 0.4, "mean_Å": 2.24}}, "share_of_the_face_hidden_from_above": 0.56, "widest_opening_from_above_Å": 4.6, "widest_opening_with_one_missing_Å": 4.5, "face's_protons_left_in_the_cell": {"N–H": 5}, "energy_of_adding_the_first_eV": {"r²SCAN+rVV10": -0.73, "rev-vdW-DF2": -0.67, "optB88-vdW": -0.75, "HSE06-D3(BJ)": -0.67, "ωB97M-V": -0.74, "spread": "0.08 eV (11%)"}, "loss_by_heat": {"equation": "CHO₂* + H* → HCOOH", "doubts": ["Some of these results are doubtful; see the notes after them."], "reaction_energy_with_the_by_product_in_the_gas_eV": {"r²SCAN+rVV10": 3.9, "rev-vdW-DF2": 3.62, "optB88-vdW": 3.76, "HSE06-D3(BJ)": 3.88, "ωB97M-V": 3.97, "spread": "0.35 eV (9%)"}, "vibrations": "calculated", "log10_rate_per_molecule_per_second": {"r²SCAN+rVV10": [-28.0, -19.3, -13.4], "rev-vdW-DF2": [-24.7, -16.7, -11.2], "optB88-vdW": [-26.4, -18.0, -12.4], "HSE06-D3(BJ)": [-27.8, -19.2, -13.3], "ωB97M-V": [-28.8, -20.0, -14.0], "spread": [4.1, 3.3, 2.8]}, "notes_on_the_results": {"doubts": ["Its energy rises all the way to its products, with no transition state.", "The layer is crowded, in that its weakest molecule gains 0.3 eV less than a lone one in r²SCAN+rVV10. Any one molecule's loss can relieve that, so a fast loss may only thin the layer."]}}, "loss_by_H₂": {"equation": "CHO₂* + H₂ → HCOOH + H*", "doubts": ["Some of these results are doubtful; see the notes after them."], "reaction_energy_with_the_by_product_in_the_gas_eV": {"r²SCAN+rVV10": 1.04, "rev-vdW-DF2": 0.92, "optB88-vdW": 1.04, "HSE06-D3(BJ)": 0.92, "ωB97M-V": 1.03, "spread": "0.12 eV (12%)"}, "vibrations": "calculated", "log10_rate_per_molecule_per_second": {"r²SCAN+rVV10": [-19.8, -15.4, -12.4], "rev-vdW-DF2": [-19.2, -14.9, -12.0], "optB88-vdW": [-20.1, -15.6, -12.5], "HSE06-D3(BJ)": [-19.6, -15.2, -12.2], "ωB97M-V": [-22.3, -17.4, -14.0], "spread": [3.1, 2.5, 2.0]}, "notes_on_the_results": {"doubts": ["The layer is crowded, in that its weakest molecule gains 0.3 eV less than a lone one in r²SCAN+rVV10. Any one molecule's loss can relieve that, so a fast loss may only thin the layer."]}}}}, "precursor_on_a_full_layer": {"Ru(0001)": {"note": "These take the layer as given, though r²SCAN+rVV10 doesn't show it to stay at 150 or 250 or 350 °C.", "cell": "1.57 nm², with 148 atoms in the slab and its layer, 2×2 k-points and a cutoff of 540 eV", "not_searched": ["The clean face's reaction Ru(EtCp)₂ → Ru(EtCp)* + EtCp* wasn't searched here."], "whole_molecule": {"held_by": "no bond or hydrogen bond, going by distances", "shortest_distances_Å": {"its H to an inhibitor's O": 2.27}, "height_of_its_Ru_above_the_undisturbed_layer's_highest_heavy_atom_Å": 3.7, "bader_charge_of_the_bound_molecule_e": 0.02, "binding_energy_eV": {"r²SCAN+rVV10": -0.92, "rev-vdW-DF2": -0.76, "optB88-vdW": -1.05, "spread": "0.29 eV (32%)"}, "vibrations": "estimated", "desorption": {"log10_prefactor_per_second_at_250_C": 18.2, "log10_rate_constant_per_second": {"r²SCAN+rVV10": [8.6, 10.5, 11.7], "rev-vdW-DF2": [10.5, 12.0, 13.0], "optB88-vdW": [7.1, 9.3, 10.7], "spread": [3.4, 2.7, 2.3]}}}}, "Si₃N₄": {"cell": "1.16 nm², with 110 atoms in the slab and its layer, 1×1 k-points and a cutoff of 540 eV", "whole_molecule": {"held_by": "no bond or hydrogen bond, going by distances", "shortest_distances_Å": {"its H to the face's Si": 2.98}, "height_of_its_Ru_above_the_undisturbed_layer's_highest_heavy_atom_Å": 1.4, "bader_charge_of_the_bound_molecule_e": 0.03, "binding_energy_eV": {"r²SCAN+rVV10": -1.1, "rev-vdW-DF2": -0.98, "optB88-vdW": -1.32, "HSE06-D3(BJ)": -1.17, "ωB97M-V": -1.24, "spread": "0.34 eV (31%)"}, "vibrations": "estimated", "desorption": {"log10_prefactor_per_second_at_250_C": 18.2, "log10_rate_constant_per_second": {"r²SCAN+rVV10": [6.5, 8.8, 10.3], "rev-vdW-DF2": [7.9, 9.9, 11.2], "optB88-vdW": [3.9, 6.6, 8.5], "HSE06-D3(BJ)": [5.6, 8.1, 9.7], "ωB97M-V": [4.8, 7.4, 9.1], "spread": [4.0, 3.3, 2.7]}}}, "fastest_reaction_by_r²SCAN+rVV10_at_250_C": {"equation": "N–H* + Ru(EtCp)₂ → N–Ru(EtCp)* + EtCpH", "sort": "exchange of its EtCp with the face's N–H", "lengths_at_its_top_Å": {"N–H, parting": 1.48, "H–C, forming": 2.61, "Ru–N, forming": 2.15}, "reaction_energy_with_the_by_product_in_the_gas_eV": {"r²SCAN+rVV10": 2.3, "rev-vdW-DF2": 2.17, "optB88-vdW": 1.87, "HSE06-D3(BJ)": 2.24, "ωB97M-V": 2.36, "spread": "0.49 eV (21%)"}, "desorption_barrier_of_the_by_product_eV": {"r²SCAN+rVV10": 1.44, "rev-vdW-DF2": 1.29, "optB88-vdW": 1.47, "HSE06-D3(BJ)": 1.25, "ωB97M-V": 1.39, "spread": "0.22 eV (15%)"}, "vibrations": "estimated", "log10_prefactor_per_second_at_250_C": 13.9}}}, "precursor_on_a_layer_with_one_molecule_missing": {"Ru(0001)": {"note": "These take the layer as given, though r²SCAN+rVV10 doesn't show it to stay at 150 or 250 or 350 °C.", "cell": "1.57 nm², with 144 atoms in the slab and its layer, 2×2 k-points and a cutoff of 540 eV", "not_searched": ["The clean face's reaction Ru(EtCp)₂ → Ru(EtCp)* + EtCp* wasn't searched here.", "The products of an attack at the O that anchors the inhibitor, with a ligand going to the face's Ru didn't keep their bonds as DFT relaxed them."], "whole_molecule": {"held_by": "no bond or hydrogen bond, going by distances", "shortest_distances_Å": {"its H to an inhibitor's O": 2.34}, "height_of_its_Ru_above_the_undisturbed_layer's_highest_heavy_atom_Å": 3.4, "bader_charge_of_the_bound_molecule_e": 0.01, "binding_energy_eV": {"r²SCAN+rVV10": -0.9, "rev-vdW-DF2": -0.74, "optB88-vdW": -1.0, "spread": "0.26 eV (29%)"}, "vibrations": "estimated", "desorption": {"log10_prefactor_per_second_at_250_C": 18.2, "log10_rate_constant_per_second": {"r²SCAN+rVV10": [8.9, 10.7, 11.9], "rev-vdW-DF2": [10.8, 12.2, "at once"], "optB88-vdW": [7.7, 9.7, 11.1], "spread": [3.1, 2.5, null]}}}, "fastest_reaction_by_r²SCAN+rVV10_at_250_C": {"equation": "Ru(EtCp)₂ → C₁₄H₁₇Ru* + H*, by C–H scission", "doubts": ["Some of these results are doubtful; see the notes after them."], "sort": "scission of one of its C–H bonds", "lengths_at_its_top_Å": {"C–H, parting": 1.82}, "reaction_energy_eV": {"r²SCAN+rVV10": 0.45, "rev-vdW-DF2": 0.74, "optB88-vdW": 0.64, "spread": "0.29 eV (64%)"}, "vibrations": "estimated", "log10_prefactor_per_second_at_250_C": 12.8, "notes_on_the_results": {"doubts": ["By r²SCAN+rVV10 at 250 °C its H could return within a second, so its rate holds only if that H is carried off.", "Its saddle wasn't followed down to the reactants and the products."]}}}}, "comparison": {"about": "These are calculated steps on ideal slabs, and no forecast of whether or where a film grows, even where the methods agree. A rule that we built on such steps called 22 of 50 published cases of selective deposition rightly (44%), where always saying “no selectivity” gets 25. What follows comes from the same states as the rates above. The precursor's uptake is how often an empty site gains it for at least a second. Where the bound molecule stays that long, every collision is assumed to count, less any that a calculated saddle before that state turns back. Otherwise it's the collisions times the chance of its likeliest reaction that leaves its central atom there. It has a range where a product can fall back or carry that atom off, or where the whole molecule, if it ignored its neighbours, would fill most sites but leaves within a second, as the further step that uses that state up takes a second or no time. Where r²SCAN+rVV10 has a by-product leave within that second, its calculated exit is the further step, and gives no range. By our own criterion the inhibitor stays where a lone molecule takes the layer's form within 100 s at 100 Pa, and then can't return to the gas within a second. A form that loses an H to a metal, or an acidic one to a bare metallic nitride's N or a metal's adsorbed O (whose hop to the metal is assumed), stays instead unless it's over 0.2 eV uphill in free energy, with that H adsorbed or gone as H₂ at 0.1 Pa, and always where we lack the H's energy. The layer is then taken to be complete, unless heat removes one of its molecules, or takes one over the top of a scission on a metal (other than a β hydrogen's), within a second, which may only thin it, and the precursor then has no rate. Nor has it where a form that wouldn't last crosses such a top, or loses one of two fragments other than H, sooner than it returns to the gas. Otherwise, where no form stays the surface is taken to be clean, though a few molecules may still break there, and where only another form does, whose layer wasn't calculated, the precursor has no rate. A layer is full by our own cut-off on what a further molecule gains, and a missing molecule's site is as it was before the inhibitor came. Further bonds, cross-links and reactions of a molecule's leftover ligands are left out, and only a few sorts of loss were searched. A form that has given off a by-product is assumed not to return, though on a hydroxylated oxide it might, by taking a neighbouring OH's proton.", "the_inhibitor's_fate": {"Ru(0001)": {"r²SCAN+rVV10": ["thins or decomposes", "thins or decomposes", "thins or decomposes"], "rev-vdW-DF2": ["thins or decomposes", "thins or decomposes", "thins or decomposes"]}, "Si₃N₄": {"r²SCAN+rVV10": ["stays", "stays", "stays"], "rev-vdW-DF2": ["stays", "stays", "stays"], "optB88-vdW": ["stays", "stays", "stays"], "HSE06-D3(BJ)": ["stays", "stays", "stays"], "ωB97M-V": ["stays", "stays", "stays"]}}, "log10_of_the_precursor's_uptake_on_Ru(0001)_over_that_on_Si₃N₄": {"without the inhibitor": {"r²SCAN+rVV10": [24.2, 20.6, 18.1], "rev-vdW-DF2": [24.3, 20.7, 18.2], "optB88-vdW": [20.4, 17.5, 15.5], "spread": [3.9, 3.2, 2.7]}}, "at_250_C": {"without the inhibitor": "By r²SCAN+rVV10, on Ru(0001) the precursor binds by 3.2 eV and stays, and is assumed to be taken up at every collision, which is an upper limit, as any barrier on its way in is left out. On Ru(0001) its bound state already has a bond far longer than in the gas, and so is partly reacted. On Si₃N₄ the precursor is taken up by reacting (N–H* + Ru(EtCp)₂ → N–Ru(EtCp)* + EtCpH), at under 10^-10 s⁻¹. On Si₃N₄ part of that reaction's way has no calculated top, so the rate may be too high. On Si₃N₄ that reaction may have an easier way than the one that is given, so the rate may be too low. Its calculated uptake is at least tenfold faster on Ru(0001) by all 3 methods."}}, "run_times": {"about": "Measured hours of all the calculations that this pair draws on, most of which other records share. A card is a GPU.", "programs": ["dft", "dft", "PET-MAD-S 1.6.0", "simple-dftd3 1.7"], "r²SCAN+rVV10": {"core_hours": 1669.48, "card_hours": 0.31}, "rev-vdW-DF2": {"core_hours": 251.73}, "optB88-vdW": {"core_hours": 226.52}, "HSE06-D3(BJ)": {"core_hours": 51.29, "card_hours": 0.09}, "ωB97M-V": {"core_hours": 123.1, "card_hours": 0.17}, "searches, and other runs": {"core_hours": 704.61, "card_hours": 0.25}}}